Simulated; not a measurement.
{"formula": "Rb2PuO4", "space_group": "I4/mmm", "property": "relaxed structure and formation energy", "method": {"name": "r²SCAN", "program": "dft", "known_error": "On compounds of Pa to Cm in our tests, with or without rVV10, it missed over 50 measured formation enthalpies by 0.07 to 0.08 eV per atom and 147 volumes by 2.2% on average."}, "notes": ["A learned potential took the relaxation's first steps, and DFT finished it. No distortion of lower symmetry was looked for, except any that an order of spins or orbitals brings, so the crystal may be unstable against one.", "The values with spin–orbit coupling rest on a further run, with no atom moved and the spins started along c. All the others leave it out. With Pa to Cm we haven't tested the coupling's effect on the formation energy against measurement, and it can differ much between functionals and between programs.", "The hull is built from a list of measured and predicted phases of these elements, in the same method. Most of those were relaxed by a learned potential and then loosely by DFT, which in a few left the potential's cell as it was.", "In our tests the cohesive energies of Th to Cm missed by up to 1 eV per atom.", "The density takes Pu's mass number as 244.", "A label such as O1 counts that element's sites, in the structure's order.", "The formation energy is relative to bcc Rb, distorted δ-Pu (not its usual form, antiferromagnetic in r²SCAN, unlike the real metal) and O₂ molecules.", "Our list of phases has no other structure of this formula, so none was compared.", "The relaxed crystal is itself among the listed phases, one from the Materials Project.", "A partly filled 5f shell has several states in r²SCAN, and a calculation can end in one that is up to 0.1 eV per atom above the lowest, with another gap and another ranking of the magnetic orders.", "The moments on plutonium are the spins alone, without the orbital moment, which opposes the spin and is usually as large or larger. The real moments on plutonium, and their order, may be quite different, or they may vanish.", "Plutonium has no stable isotope, so this crystal is radioactive.", "Its gap is called direct or indirect in the zone of the magnetic cell, which is twice as large as the crystal's primitive cell and folds its bands. r²SCAN puts the filled 5f levels of plutonium too high and the empty ones too low, so the real gap may be much wider than r²SCAN's, as it was by 1.5 to 2 eV in our tests of three dioxides.", "Its two gaps alone don't show whether spin–orbit coupling has inverted the bands.", "With spin–orbit coupling a gap in r²SCAN is usually too narrow, unless the bands are inverted, so it needn't be nearer the real one than the gap without.", "r²SCAN can choose the wrong magnetic order, or give one to a crystal that really has none."], "values": {"formation_energy_eV_per_atom": -2.46, "energy_above_hull_meV_per_atom": 0, "cohesive_energy_eV_per_atom": 4.76, "band_gap_eV": 0.56, "gap_is_direct": false, "least_direct_gap_eV": 0.73, "density_g_per_cm3": 6.13, "volume_Å3_per_atom": 18.53, "magnetic_order": "antiferromagnetic", "kind_of_order_is_decided_in_this_method": true, "net_moment_μB_per_formula_unit": 0.0, "formation_energy_with_spin_orbit_eV_per_atom": -2.517, "band_gap_with_spin_orbit_eV": 0.25, "dimensions_of_bonding": 3, "is_polar": false, "nearest_neighbours_Å": {"Pu–O": 1.88, "Rb–O": 2.93}, "neighbours": {"Rb": "9 O (1 at 2.93, 4 at 3.00 and 4 at 3.07 Å)", "Pu": "6 O (2 at 1.88 and 4 at 2.17 Å, the nearest two 180° apart) [PuO₆ octahedron, uneven bonds]", "O1": "2 Pu at 2.17 Å (180° apart) and 4 Rb at 3.00 Å", "O2": "1 Pu at 1.88 Å and 5 Rb (1 at 2.93 and 4 at 3.07 Å)"}, "shortest_distances_of_other_pairs_Å": {"Rb–Pu": 3.7}, "lowest_mixture_of_other_formulas": [{"formula": "Rb5Pu3O12", "space_group": "P-62m", "share_of_atoms": 0.476, "formation_energy_eV_per_atom": -2.433, "structure_is_from": "Alexandria"}, {"formula": "Rb5PuO6", "space_group": "C2/m", "share_of_atoms": 0.286, "formation_energy_eV_per_atom": -2.052, "structure_is_from": "Alexandria"}, {"formula": "RbPuO3", "space_group": "P4/mbm", "share_of_atoms": 0.238, "formation_energy_eV_per_atom": -2.76, "structure_is_from": "OQMD"}], "energy_above_that_mixture_meV_per_atom": -58}, "structure": {"cell": {"a": 4.339, "c": 13.778}, "sites": [["Rb", "4e", 0, 0, 0.3496], ["Pu", "2a", 0, 0, 0], ["O", "4c", 0, 0.5, 0], ["O", "4e", 0, 0, 0.1366]], "relaxed_in": "r²SCAN", "before_relaxation": {"source": "a calculated one from the Materials Project", "space_group": "I4/mmm", "cell": {"a": 4.324, "c": 13.824}, "sites": [["Rb", "4e", 0, 0, 0.3486], ["Pu", "2a", 0, 0, 0], ["O", "4c", 0, 0.5, 0], ["O", "4e", 0, 0, 0.1374]]}}, "notes_on_the_results": {"notes": ["Through its 6 O, Pu shares corners with 4 Pu (Pu–O–Pu 180°). That count leaves out Rb."]}, "run_times": {"relaxation_and_ground_state": ["r²SCAN single point, 16 runs: from 6 s (7 atoms, 147 k-points, light settings) to 37 s (14 atoms, 64 k-points, spin-polarised, light settings) on 4 vCPUs, summing to 4.2 min.", "r²SCAN single point, 7 runs (14 atoms, spin-polarised): from 15 s (144 k-points, light settings) to 39 s (64 k-points, light settings) on 16 vCPUs, summing to 3.0 min.", "r²SCAN relaxation, 4 runs (spin-polarised): from 27 s (14 atoms, 96 k-points, 5 steps) to 2.8 min (7 atoms, 768 k-points, 6 steps) on 16 vCPUs, summing to 4.7 min.", "r²SCAN single point with band energies, 2 runs (14 atoms, 400 k-points, spin-polarised): 70 s (bands at 55 k-points) and 2.6 min (bands at 115 k-points) on 16 vCPUs (Intel Xeon).", "r²SCAN single point with band energies (14 atoms, 48 k-points, bands at 12 k-points, spin-polarised): 33 s on 4 vCPUs (AMD EPYC).", "r²SCAN+SOC single point with band energies, 2 runs (14 atoms, 48 k-points): 63 s (bands at 12 k-points) and 11 min (with a search for the band edges over many further k-points) on 16 vCPUs.", "Together these used 6.5 vCPU-hours."]}}